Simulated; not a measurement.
{"formula": "TiPt", "space_group": "Pmma", "property": "relaxed structure and ground state", "method": {"name": "LDA", "program": "dft", "in_general": "The crystal is relaxed with density functional theory in a plane-wave PAW code, using LDA, the local density approximation, with spin. DFT starts from a learned potential's guess (PET-MAD or PET-OMat) where that lies near the starting structure, and from the starting structure too where the guess goes far. A few collinear magnetic orders are tried wherever a moment survives, and the relaxation keeps the starting symmetry unless such an order lowers it. All this is at 0 K, for perfectly ordered crystals, without zero-point energy, spin–orbit coupling, a Hubbard U or long-range dispersion forces.", "caveats": ["Its PAW files were made for PBE, and in tests two programs' LDA formation energies typically differed by 0.01 eV per atom, and by 0.02 in oxides."]}, "structure": {"cell": {"a": 4.537, "b": 2.717, "c": 4.787}, "sites": [["Ti", "2e", 0.25, 0, 0.195], ["Pt", "2f", 0.25, 0.5, 0.687]], "relaxed_in": "LDA", "starting_structure": "a calculated one from the Materials Project", "before_relaxation": {"space_group": "Pmma", "cell": {"a": 4.6, "b": 2.768, "c": 4.85}, "sites": [["Ti", "2e", 0.25, 0, 0.1988], ["Pt", "2f", 0.25, 0.5, 0.6878]]}}, "values": {"volume_Å3_per_atom": 14.75, "density_g_per_cm3": 13.67, "formation_energy_eV_per_atom": -0.963, "band_gap_eV": 0.0, "magnetic_order": "none"}, "notes_on_the_results": {"notes": ["Relaxed TiPt: space group Pmma, 4 atoms in the primitive cell, 14.75 Å³ per atom, 13.67 g/cm³", "Neighbours: Ti has 8 Pt (4 at 2.70, 2 at 2.72 and 2 at 2.79 Å) and 4 Ti (2 at 2.72 and 2 at 2.94 Å) [anticuboctahedron]. Pt has 8 Ti (4 at 2.70, 2 at 2.72 and 2 at 2.79 Å) and 4 Pt (2 at 2.72 and 2 at 2.89 Å) [anticuboctahedron].", "Formation energy: −0.963 eV per atom, from ω-Ti (space group P6/mmm; LDA puts this form 24 meV per atom lower than hcp Ti) and fcc Pt (space group Fm-3m).", "Magnetism: no moments. No lower state came from starting with parallel or opposed spins.", "Band gap (LDA): none, so it is a metal. The density of states at the Fermi level, averaged over about 0.1 eV, is 0.96 per eV per atom."]}, "run_times": {"this_calculation": ["LDA single point, 17 runs: from 4 s (4 atoms, 160 k-points, spin-polarised) to 17 s (8 atoms, 294 k-points, spin-polarised, light settings) on 4 vCPUs, summing to 1.9 min.", "LDA relaxation (4 atoms, 600 k-points, 5 steps): 5 s on 4 vCPUs (AMD EPYC).", "LDA relaxation (4 atoms, 3,564 k-points, 4 steps): 12 s on 16 vCPUs (Intel Xeon).", "LDA single point with band energies (4 atoms, 672 k-points, bands at 569 k-points): 16 s on 4 vCPUs (AMD EPYC).", "Together these used 12 vCPU-minutes."]}}